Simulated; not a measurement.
{"formula": "Cs2CO3", "space_group": "P2_1/c", "property": "infrared spectrum", "method": {"name": "r²SCAN, from the harmonic vibrations at Γ and the Born charges", "program": "dft", "known_error": "In our tests of r²SCAN on 200 measured infrared and Raman lines of 41 crystals, half of the frequencies were within 1.6% and nine in ten within 7%, soft ones worst, but no intensity was compared with a measurement."}, "notes": ["By symmetry, the optical modes are 18Ag + 18Bg, seen in Raman spectra alone; and 17Au + 16Bu, seen in infrared spectra alone.", "Only a few kinds of bond are examined in naming a mode's motion, so it may also stretch others.", "The lines are at their harmonic, transverse frequencies. Stability away from Γ wasn't calculated. Intensities are areas, averaged over directions and for a mole of the formula as it's written. A relative one has the largest as 100, and is null where symmetry forbids the line. Brackets give the direction of the field that is absorbed. Only the main shares of the kinetic energy are given.", "The remaining notes are on the crystal's structure and ground state.", "The gap in r²SCAN is typically 20 to 30% too narrow, by our tests."], "structure": {"cell": {"a": 6.105, "b": 10.106, "c": 8.301, "beta": 97.15}, "sites": [["Cs", "4e", 0.2453, 0.1976, 0.4857], ["Cs", "4e", 0.2528, 0.5886, 0.3324], ["C", "4e", 0.2675, 0.5708, 0.7389], ["O", "4e", 0.1331, 0.606, 0.8395], ["O", "4e", 0.2458, 0.044, 0.1688], ["O", "4e", 0.4252, 0.6487, 0.7073]], "relaxed_in": "r²SCAN", "starting_structure": "a calculated one from the Materials Project"}, "values": {"infrared_active_lines": 33, "strongest_line_cm-1": 1390, "its_intensity_km_per_mol": 1376, "total_intensity_km_per_mol": 3166, "highest_polar_longitudinal_frequency_cm-1": 1464, "lines": [{"frequency_cm-1": 30, "symmetry": "Ag", "relative_intensity": null, "raman_active": true, "kinetic_energy": "Cs 82%, O 17%"}, {"frequency_cm-1": 35, "symmetry": "Au (∥ b)", "relative_intensity": 0, "raman_active": false, "kinetic_energy": "Cs 82%"}, {"frequency_cm-1": 37, "symmetry": "Bg", "relative_intensity": null, "raman_active": true, "kinetic_energy": "Cs 89%"}, {"frequency_cm-1": 41, "symmetry": "Bg", "relative_intensity": null, "raman_active": true, "kinetic_energy": "Cs 54%, O 45%"}, {"frequency_cm-1": 44, "symmetry": "Ag", "relative_intensity": null, "raman_active": true, "kinetic_energy": "Cs 95%"}, {"frequency_cm-1": 44, "symmetry": "Bu (⊥ b)", "relative_intensity": 1, "raman_active": false, "kinetic_energy": "Cs 75%, O 22%"}, {"frequency_cm-1": 48, "symmetry": "Au (∥ b)", "relative_intensity": 0, "raman_active": false, "kinetic_energy": "Cs 94%"}, {"frequency_cm-1": 54, "symmetry": "Ag", "relative_intensity": null, "raman_active": true, "kinetic_energy": "Cs 93%"}, {"frequency_cm-1": 54, "symmetry": "Bg", "relative_intensity": null, "raman_active": true, "kinetic_energy": "Cs 81%, O 16%"}, {"frequency_cm-1": 55, "symmetry": "Au (∥ b)", "relative_intensity": 0, "raman_active": false, "kinetic_energy": "Cs 82%"}, {"frequency_cm-1": 57, "symmetry": "Ag", "relative_intensity": null, "raman_active": true, "kinetic_energy": "Cs 74%, O 24%"}, {"frequency_cm-1": 61, "symmetry": "Ag", "relative_intensity": null, "raman_active": true, "kinetic_energy": "Cs 78%, O 17%"}, {"frequency_cm-1": 62, "symmetry": "Bu (⊥ b)", "relative_intensity": 1, "raman_active": false, "kinetic_energy": "Cs 81%, O 17%"}, {"frequency_cm-1": 62, "symmetry": "Au (∥ b)", "relative_intensity": 0, "raman_active": false, "kinetic_energy": "Cs 57%, O 41%"}, {"frequency_cm-1": 63, "symmetry": "Ag", "relative_intensity": null, "raman_active": true, "kinetic_energy": "Cs 54%, O 41%"}, {"frequency_cm-1": 64, "symmetry": "Bg", "relative_intensity": null, "raman_active": true, "kinetic_energy": "Cs 96%"}, {"frequency_cm-1": 69, "symmetry": "Bu (⊥ b)", "relative_intensity": 1, "raman_active": false, "kinetic_energy": "Cs 75%, O 23%"}, {"frequency_cm-1": 72, "symmetry": "Bu (⊥ b)", "relative_intensity": 0, "raman_active": false, "kinetic_energy": "Cs 73%, O 25%"}, {"frequency_cm-1": 74, "symmetry": "Bg", "relative_intensity": null, "raman_active": true, "kinetic_energy": "Cs 94%"}, {"frequency_cm-1": 74, "symmetry": "Au (∥ b)", "relative_intensity": 0, "raman_active": false, "kinetic_energy": "Cs 85%"}, {"frequency_cm-1": 77, "symmetry": "Ag", "relative_intensity": null, "raman_active": true, "kinetic_energy": "Cs 77%, O 20%"}, {"frequency_cm-1": 80, "symmetry": "Bg", "relative_intensity": null, "raman_active": true, "kinetic_energy": "Cs 70%, O 29%"}, {"frequency_cm-1": 82, "symmetry": "Bu (⊥ b)", "relative_intensity": 0, "raman_active": false, "kinetic_energy": "Cs 94%"}, {"frequency_cm-1": 85, "symmetry": "Bg", "relative_intensity": null, "raman_active": true, "kinetic_energy": "Cs 81%, O 18%"}, {"frequency_cm-1": 97, "symmetry": "Au (∥ b)", "relative_intensity": 0, "raman_active": false, "kinetic_energy": "Cs 71%, O 26%"}, {"frequency_cm-1": 116, "symmetry": "Ag", "relative_intensity": null, "raman_active": true, "kinetic_energy": "O 76%", "motion": "shifts CO₃ groups"}, {"frequency_cm-1": 118, "symmetry": "Au (∥ b)", "relative_intensity": 6, "raman_active": false, "kinetic_energy": "O 71%, Cs 17%", "motion": "shifts CO₃ groups"}, {"frequency_cm-1": 122, "symmetry": "Bu (⊥ b)", "relative_intensity": 6, "raman_active": false, "kinetic_energy": "O 73%, Cs 16%", "motion": "shifts CO₃ groups"}, {"frequency_cm-1": 125, "symmetry": "Ag", "relative_intensity": null, "raman_active": true, "kinetic_energy": "O 83%"}, {"frequency_cm-1": 125, "symmetry": "Bg", "relative_intensity": null, "raman_active": true, "kinetic_energy": "O 80%", "motion": "shifts CO₃ groups"}, {"frequency_cm-1": 133, "symmetry": "Au (∥ b)", "relative_intensity": 3, "raman_active": false, "kinetic_energy": "O 71%, C 16%", "motion": "shifts CO₃ groups"}, {"frequency_cm-1": 135, "symmetry": "Bg", "relative_intensity": null, "raman_active": true, "kinetic_energy": "O 78%", "motion": "shifts CO₃ groups"}, {"frequency_cm-1": 136, "symmetry": "Bu (⊥ b)", "relative_intensity": 7, "raman_active": false, "kinetic_energy": "O 76%", "motion": "shifts CO₃ groups"}, {"frequency_cm-1": 138, "symmetry": "Ag", "relative_intensity": null, "raman_active": true, "kinetic_energy": "O 74%", "motion": "shifts CO₃ groups"}, {"frequency_cm-1": 139, "symmetry": "Au (∥ b)", "relative_intensity": 0, "raman_active": false, "kinetic_energy": "O 88%", "motion": "turns CO₃ groups"}, {"frequency_cm-1": 145, "symmetry": "Bu (⊥ b)", "relative_intensity": 0, "raman_active": false, "kinetic_energy": "O 97%", "motion": "turns CO₃ groups"}, {"frequency_cm-1": 150, "symmetry": "Bg", "relative_intensity": null, "raman_active": true, "kinetic_energy": "O 81%"}, {"frequency_cm-1": 155, "symmetry": "Bu (⊥ b)", "relative_intensity": 4, "raman_active": false, "kinetic_energy": "O 87%", "motion": "turns CO₃ groups"}, {"frequency_cm-1": 158, "symmetry": "Au (∥ b)", "relative_intensity": 0, "raman_active": false, "kinetic_energy": "O 93%", "motion": "turns CO₃ groups"}, {"frequency_cm-1": 158, "symmetry": "Ag", "relative_intensity": null, "raman_active": true, "kinetic_energy": "O 86%", "motion": "turns CO₃ groups"}, {"frequency_cm-1": 161, "symmetry": "Bg", "relative_intensity": null, "raman_active": true, "kinetic_energy": "O 90%", "motion": "turns CO₃ groups"}, {"frequency_cm-1": 164, "symmetry": "Ag", "relative_intensity": null, "raman_active": true, "kinetic_energy": "O 92%", "motion": "turns CO₃ groups"}, {"frequency_cm-1": 166, "symmetry": "Au (∥ b)", "relative_intensity": 1, "raman_active": false, "kinetic_energy": "O 91%", "motion": "turns CO₃ groups"}, {"frequency_cm-1": 168, "symmetry": "Bg", "relative_intensity": null, "raman_active": true, "kinetic_energy": "O 86%", "motion": "shifts CO₃ groups"}, {"frequency_cm-1": 179, "symmetry": "Bu (⊥ b)", "relative_intensity": 0, "raman_active": false, "kinetic_energy": "O 85%", "motion": "shifts CO₃ groups"}, {"frequency_cm-1": 672, "symmetry": "Ag", "relative_intensity": null, "raman_active": true, "kinetic_energy": "O 93%", "motion": "bends CO₃ groups"}, {"frequency_cm-1": 673, "symmetry": "Au (∥ b)", "relative_intensity": 0, "raman_active": false, "kinetic_energy": "O 93%", "motion": "bends CO₃ groups"}, {"frequency_cm-1": 674, "symmetry": "Bu (⊥ b)", "relative_intensity": 0, "raman_active": false, "kinetic_energy": "O 93%", "motion": "bends CO₃ groups"}, {"frequency_cm-1": 675, "symmetry": "Bg", "relative_intensity": null, "raman_active": true, "kinetic_energy": "O 93%", "motion": "bends CO₃ groups"}, {"frequency_cm-1": 679, "symmetry": "Bu (⊥ b)", "relative_intensity": 0, "raman_active": false, "kinetic_energy": "O 93%", "motion": "bends CO₃ groups"}, {"frequency_cm-1": 680, "symmetry": "Ag", "relative_intensity": null, "raman_active": true, "kinetic_energy": "O 93%", "motion": "bends CO₃ groups"}, {"frequency_cm-1": 680, "symmetry": "Au (∥ b)", "relative_intensity": 0, "raman_active": false, "kinetic_energy": "O 92%", "motion": "bends CO₃ groups"}, {"frequency_cm-1": 681, "symmetry": "Bg", "relative_intensity": null, "raman_active": true, "kinetic_energy": "O 93%", "motion": "bends CO₃ groups"}, {"frequency_cm-1": 870, "symmetry": "Au (∥ b)", "relative_intensity": 0, "raman_active": false, "kinetic_energy": "C 81%, O 19%", "motion": "bends CO₃ groups"}, {"frequency_cm-1": 870, "symmetry": "Bu (⊥ b)", "relative_intensity": 2, "raman_active": false, "kinetic_energy": "C 81%, O 19%", "motion": "bends CO₃ groups"}, {"frequency_cm-1": 871, "symmetry": "Ag", "relative_intensity": null, "raman_active": true, "kinetic_energy": "C 81%, O 19%", "motion": "bends CO₃ groups"}, {"frequency_cm-1": 871, "symmetry": "Bg", "relative_intensity": null, "raman_active": true, "kinetic_energy": "C 80%, O 20%", "motion": "bends CO₃ groups"}, {"frequency_cm-1": 1053, "symmetry": "Bu (⊥ b)", "relative_intensity": 0, "raman_active": false, "kinetic_energy": "O 100%", "motion": "stretches C–O symmetrically"}, {"frequency_cm-1": 1053, "symmetry": "Au (∥ b)", "relative_intensity": 0, "raman_active": false, "kinetic_energy": "O 100%", "motion": "stretches C–O symmetrically"}, {"frequency_cm-1": 1053, "symmetry": "Ag", "relative_intensity": null, "raman_active": true, "kinetic_energy": "O 100%", "motion": "stretches C–O symmetrically"}, {"frequency_cm-1": 1053, "symmetry": "Bg", "relative_intensity": null, "raman_active": true, "kinetic_energy": "O 100%", "motion": "stretches C–O symmetrically"}, {"frequency_cm-1": 1372, "symmetry": "Au (∥ b)", "relative_intensity": 79, "raman_active": false, "kinetic_energy": "C 74%, O 26%", "motion": "stretches C–O antisymmetrically"}, {"frequency_cm-1": 1375, "symmetry": "Ag", "relative_intensity": null, "raman_active": true, "kinetic_energy": "C 74%, O 26%", "motion": "stretches C–O antisymmetrically"}, {"frequency_cm-1": 1389, "symmetry": "Bg", "relative_intensity": null, "raman_active": true, "kinetic_energy": "C 73%, O 27%", "motion": "stretches C–O antisymmetrically"}, {"frequency_cm-1": 1390, "symmetry": "Bu (⊥ b)", "relative_intensity": 100, "raman_active": false, "kinetic_energy": "C 73%, O 27%", "motion": "stretches C–O antisymmetrically"}, {"frequency_cm-1": 1397, "symmetry": "Au (∥ b)", "relative_intensity": 0, "raman_active": false, "kinetic_energy": "C 73%, O 27%", "motion": "stretches C–O antisymmetrically"}, {"frequency_cm-1": 1398, "symmetry": "Ag", "relative_intensity": null, "raman_active": true, "kinetic_energy": "C 73%, O 27%", "motion": "stretches C–O antisymmetrically"}, {"frequency_cm-1": 1414, "symmetry": "Bg", "relative_intensity": null, "raman_active": true, "kinetic_energy": "C 73%, O 27%", "motion": "stretches C–O antisymmetrically"}, {"frequency_cm-1": 1424, "symmetry": "Bu (⊥ b)", "relative_intensity": 13, "raman_active": false, "kinetic_energy": "C 72%, O 28%", "motion": "stretches C–O antisymmetrically"}]}, "ground_state": {"method": "r²SCAN", "program": "dft", "energy_above_hull_meV_per_atom": 0, "magnetic_order": "none"}, "notes_on_the_results": {"notes": ["The Born charges, as means over directions and each element's atoms, are 1.36 for Cs, 2.00 for C and −1.57 for O. A line's dipole needn't follow from the mean Born charges, since their principal values run from 0.02 to 3.07 for C and from −2.58 to −0.80 for O."]}, "run_times": {"this_property": ["r²SCAN DFPT Γ-point phonons, permittivity and Born charges with their ground state (24 atoms, 24 k-points, further k-points of its own for the field's response): 51 s on 16 vCPUs (AMD EPYC)."]}}